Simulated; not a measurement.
{"formula": "Eu2CoAl4Ge2", "space_group": "I4/mmm", "property": "orbital make-up of the electronic states", "method": {"name": "r²SCAN, with Löwdin's projections of the states", "program": "our DFT code", "known_error": "In our tests on 61 crystals, our DFT code and VASP agreed within 0.05 eV on a centre and 1 point on a share nine times in ten, but another choice of orbitals often changes a share by 10 to 60% of itself, and typically moves a centre by 0.1 eV, or by 0.3 for an early metal's d and 0.7 for a metal's p."}, "notes": ["Our DFT code projects the states on free atoms' orbitals, made orthogonal by Löwdin's method, and our own script averages over energy, so counts and shares are approximate.", "A shell's centre is the mean energy of the middle 80% of its filled states, over all its element's atoms, and its marks are the means around their 10% and 90% points. Its count includes its share of the bonds, so a formally empty shell has one too.", "Energies are from the Fermi level, and states are counted down to −12 eV, or −17 for Eu 5d, Al 3p, Ge 4s and Ge 4p. A shell may have gaps between its marks, so its centre is a mean and needn't be a level. Weight in a distant band can pull a mark far out, and the centre too.", "Densities of states are of both spins, and are converged to about 5%, except beside narrow peaks and in dips. Those at the Fermi level are averaged over about 0.1 eV, so beside a steep edge they take in its tail.", "The rest of the states lies in shells that aren't named, such as most elements' outer s, or in no orbital, as between the atoms. Most metals' empty p shells aren't projected on, so their neighbours' counts and shares take in part of that weight.", "The d shell of Eu is wide enough to take in part of the neighbours' states, so its weight in the filled states and at the Fermi level can be too high.", "These states are calculated without spin–orbit coupling, which would split Eu 4f.", "The remaining notes are on the crystal's structure and ground state.", "r²SCAN puts Eu's filled 4f levels too high, which narrows the gap of a compound of divalent Eu or closes it, and its volume can be 5% too small. It also binds trivalent Eu too weakly, by about 0.6 eV for each Eu atom beyond its usual error, in our test against measurement.", "r²SCAN can choose the wrong magnetic order in a metal."], "structure": {"cell": {"a": 4.163, "c": 20.206}, "sites": [["Eu", "4e", 0, 0, 0.1847], ["Co", "2a", 0, 0, 0], ["Al", "8g", 0, 0.5, 0.0638], ["Ge", "4e", 0, 0, 0.3482]], "relaxed_in": "r²SCAN", "starting_structure": "a calculated one, made by putting other elements into a structure from the Materials Project or the Crystallography Open Database and relaxing it with the learned potential PET-OMat"}, "values": {"filled_shells": {"Eu 5d": {"electrons_per_atom": 1.8, "centre_eV": -2.94, "lower_mark_eV": -8.2, "upper_mark_eV": -0.6}, "Eu 4f": {"electrons_per_atom": 6.8, "centre_eV": -0.41, "lower_mark_eV": -0.6, "upper_mark_eV": -0.3}, "Co 3d": {"electrons_per_atom": 8.1, "centre_eV": -1.59, "lower_mark_eV": -3.0, "upper_mark_eV": -0.8}, "Al 3p": {"electrons_per_atom": 2.0, "centre_eV": -3.63, "lower_mark_eV": -8.5, "upper_mark_eV": -1.0}, "Ge 4s": {"electrons_per_atom": 1.2, "centre_eV": -8.44, "lower_mark_eV": -10.0, "upper_mark_eV": -4.3}, "Ge 4p": {"electrons_per_atom": 2.9, "centre_eV": -2.56, "lower_mark_eV": -5.3, "upper_mark_eV": -0.9}}, "states_at_the_fermi_level_per_eV_per_atom": 0.54, "mean_states_per_eV_per_atom_in_ranges_from_the_fermi_level": {"−1.5 to 0 eV": 1.7, "−0.3 to 0 eV": 1.09, "0 to 0.3 eV": 0.4, "0 to 1.5 eV": 0.33}, "shares_at_the_fermi_level_percent": {"Eu 4f": 32, "Eu 5d": 23, "Al 3p": 21, "Ge 4p": 12, "Co 3d": 6, "the rest": 6}, "states_at_the_fermi_level_per_eV_per_atom_of_its_element": {"Eu 5d": 0.55, "Eu 4f": 0.77, "Co 3d": 0.3, "Al 3p": 0.25, "Ge 4s": 0.011, "Ge 4p": 0.28}}, "ground_state": {"method": "r²SCAN", "program": "our DFT code", "energy_above_hull_meV_per_atom": 0, "magnetic_order": "antiferromagnetic"}, "notes_on_the_results": {"notes": ["Within 1.5 eV of the Fermi level the density of states, per eV and atom and averaged over about 0.1 eV, is highest (4.94) at −0.40 eV. It stays above half of that from −0.58 to −0.28 eV. Within 1.5 eV of the Fermi level it is lowest (0.15) at +0.65 eV."]}, "run_times": {"this_property": ["Our DFT code, r²SCAN single point with density of states (18 atoms, 243 k-points, 1,024-point k-mesh for the density of states, spin-polarised): 69 s on 16 vCPUs (Intel Xeon)."]}}